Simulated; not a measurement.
{"step": "Rh(CH2CHCH2)(CO)* → Rh(CH2CHCH2)* + CO*", "face": "RhAl(110)", "about": "Part of a network of reactions for the thermal atomic layer deposition of RhAl on itself. The slab was cut from the crystal at rev-vdW-DF2's lattice (a = 2.990 Å), and is 6.4 Å thick, with its lowest 50% of atoms held and Al and Rh outermost. In rev-vdW-DF2 it had the lowest surface energy of 8 endings of 5 low-index faces that aren't polar, each in its smallest cell, at chemical potentials midway between those of the film's equilibria with its two neighbouring solids. In rev-vdW-DF2's tests of this slab with Cl, CO and an adatom, a finer k-mesh than the energies' moved an energy of adsorption by up to 0.04 eV (2.3%), a wider cell (where the site was the same) by 0.009 eV (0.5%), and more held layers by 0.06 eV (3.7%), where the percentages are of those energies' mean size.", "method": "Plane-wave PAW DFT in our DFT code. rev-vdW-DF2 made the structures and vibrations, from starts that learned potentials proposed, and r²SCAN+rVV10, optB88-vdW and RPBE are single points on those structures. optB88-vdW is close kin to rev-vdW-DF2, so their agreement shows little, and RPBE has no dispersion, so it binds large fragments too weakly. A star marks what is adsorbed. Each fragment is alone in its cell on a clean face, where a film that grows is crowded and rough. Energies are electronic, with no zero-point energy unless they say so. The slab is Al32Rh32, with its lowest 32 atoms held, in a cell of 1.01 nm² by 25 Å, with a dipole correction. Its k-mesh is 2×2 shifted for structures and 3×3 for energies, which are extrapolated from a Gaussian smearing of 0.2 eV. Each energy had a search for lower electronic states. rev-vdW-DF2's also tested for a magnet, and the other methods have spin only where it found one. Wavenumbers are with the slab held still, so by the reduced mass the stretch of a bond to one of its atoms is too low, by up to about half where that atom is much the lighter. Reactants and products are each at their lowest found, and apart, from runs that aren't among those timed here. Atoms count as bonded within 1.22 times the sum of their covalent radii plus 0.1 Å, and hollows of different stacking aren't told apart.", "search": "The learned potential PET-MAD began 18 scans and 40 guesses with the bonds half made, and refined the lowest, which it also tried at 24 other places. Another learned potential climbed from 32 copies of the lowest tops. DFT tried 3 of the lowest paths, and a lower one may exist. Moves between sites and conformers are taken to be faster than the step. One calculator jumped between all these structures, which is the likely cause of any warning on its trajectory's energy.", "known_errors": ["Against 15 barriers of small molecules on Ru, Rh, Ir and NiAl, derived from measurements (three are those of functionals that match molecular beams, one of them RPBE), the mean absolute error was 0.41 eV (46% of the mean size) in rev-vdW-DF2, 0.50 (55%) in r²SCAN+rVV10, 0.35 (39%) in optB88-vdW and 0.16 (18%) in RPBE. On average rev-vdW-DF2 put the 7 from the gas 0.56 eV (77%) too low, the 5 splittings on the surface 0.29 eV (31%) too low and the 3 recombinations 0.28 eV (22%) too high. In rev-vdW-DF2, 29 differences between them of over 0.2 eV (0.87 on average) were 58% off, and 86% had the right sign. So rev-vdW-DF2 missed our pass mark (0.2 eV and 25%, with differences under 50% off and 85% right in sign). RPBE met it. Trends between faces are barely tested. No measured case had a halogen, a precursor or a large ligand, or was on Mo or a silicide.", "In all 26 whole reactions that were checked against tabulated enthalpies (of metal halides, carbonyls and RuO₄), all four methods put the way from the gaseous precursor to the film too far uphill, by a mean 1.6 to 1.9 eV a molecule (47% to 57% of the mean size). Their spread doesn't show this error, and how it's shared among the steps is unknown.", "A random 162 steps were searched again on PET-MAD alone, about three times as hard and from another seed. In rev-vdW-DF2 its top was over 0.1 eV lower (about 14% of a typical barrier) in 24, and that much higher in 11. Only 10 of the lower ones were converged saddles that lead to the products, and those were at most 0.5 eV lower.", "As a test of the program alone, VASP made r²SCAN+rVV10 single points on the same structures for 1099 steps of smaller fragments without spin. Its barriers differed from our DFT code's by a mean 0.004 eV (0.6% of their mean size), and by at most 0.03."], "outcome": "The top is a saddle that was converged on DFT's forces, with a negative curvature along its mode. DFT relaxations from its two sides gave the structures before and after it. Those could stop at 0.05 eV/Å, so either may be a shelf and no true minimum.", "top_above_the_reactants_eV": {"rev-vdW-DF2": 0.7, "r²SCAN+rVV10": 0.63, "optB88-vdW": 0.75, "RPBE": 0.92, "range": "0.29 eV, 39% of their mean size (0.12 eV without RPBE)"}, "reaction_energy_eV": {"rev-vdW-DF2": 0.36, "r²SCAN+rVV10": 0.35, "optB88-vdW": 0.35, "RPBE": 0.2, "range": "0.16 eV, 51% of their mean size (0.01 eV without RPBE)", "signs": "agree"}, "rates": {"about": "By transition-state theory, at kT/h over the highest in free energy of the top and the two sides, with no tunnelling, diffusion or count of equivalent paths. Where two fragments meet, a constant is per site, and is to be multiplied by both coverages. The adsorbate's atoms vibrate harmonically on a rigid slab, with imaginary modes and those under 50 cm⁻¹ raised to that, which understates the entropy of what is loosely bound.", "°C": [200, 300, 400], "forward": {"rev-vdW-DF2_zero_point_change_to_the_top_eV": -0.05, "rev-vdW-DF2_prefactor_over_the_top_at_300_°C_per_s": "1.9e+12", "log10_rate_constant_per_s": {"rev-vdW-DF2": [5.4, 6.6, 7.5], "r²SCAN+rVV10": [6.1, 7.2, 8.0], "optB88-vdW": [4.8, 6.2, 7.1], "RPBE": [3.1, 4.7, 5.9], "range": [3.0, 2.5, 2.1], "range_without_RPBE": [1.3, 1.0, 0.9]}}, "backward": {"rev-vdW-DF2_zero_point_change_to_the_top_eV": -0.05, "rev-vdW-DF2_prefactor_over_the_top_at_300_°C_per_s": "7.8e+11", "log10_rate_constant_per_s": {"rev-vdW-DF2": [8.8, 9.4, 9.7], "r²SCAN+rVV10": [9.4, 9.8, 10.1], "optB88-vdW": [8.1, 8.8, 9.3], "RPBE": [4.7, 6.0, 6.9], "range": [4.7, 3.8, 3.2], "range_without_RPBE": [1.3, 1.0, 0.8]}}}, "in_rev-vdW-DF2": {"apart": {"Rh(CH2CHCH2)(CO)*": "Rh to 2 Al and 2 Rh; C to 1 Rh", "Rh(CH2CHCH2)*": "Rh to 2 Al and 1 Rh", "CO*": "C to 1 Rh"}, "along_the_path": {"before": {"eV_against_the_top_on_the_structures_mesh": -0.09, "parting_Rh1–C10_Å": 2.26, "bonded": "Rh to 2 Al and 2 Rh; C to 1 Rh; C to 2 Rh"}, "top": {"eV_against_the_top_on_the_structures_mesh": 0.0, "parting_Rh1–C10_Å": 2.52, "bonded": "Rh to 2 Al and 2 Rh; C to 1 Rh (×2)"}, "after": {"eV_against_the_top_on_the_structures_mesh": -0.24, "parting_Rh1–C10_Å": 3.6, "bonded": "Rh to 2 Al and 2 Rh; C to 1 Rh (×2)"}}, "at_the_top": {"bonds_to_the_slab_Å": {"Rh1–Al(s)": [2.35, 2.44], "Rh1–Rh(s)": [2.74, 2.84], "C7–Rh(s)": [2.2], "C10–Rh(s)": [1.91]}, "own_bonds_Å": {"Rh1–C2": 2.15, "Rh1–C5": 2.22, "C2–C5": 1.41, "C5–C7": 1.47, "Rh1–C10": 2.52, "C10–O11": 1.19}, "bader_charge_e": -1.27, "bader_charges_e": {"Rh1": -0.63, "C2": -0.11, "C5": -0.06, "C7": -0.17, "C10": 0.72, "O11": -1.11}, "work_function_eV": {"clean": 5.05, "with_it": 4.56}, "d_band_centre_of_the_bonded_atoms_when_clean_eV": -1.61, "largest_move_of_a_slab_atom_Å": 0.21, "wavenumbers_cm-1": "117i 64 84 102 115 143 167 172 204 289 335 375 384 409 468 683 700 876 903 933 1004 1081 1177 1216 1344 1400 1474 1748 2880 2959 3012 3022 3098", "structure_Å": "Rh1 0.00 0.00 1.70; C2 1.12 -0.41 3.48; H3 0.41 -0.27 4.31; H4 2.02 0.21 3.52; C5 1.12 -1.61 2.74; H6 0.34 -2.35 2.93; C7 2.30 -2.09 2.01; H8 2.47 -3.17 2.19; H9 3.22 -1.56 2.30; C10 -0.46 2.47 1.58; O11 -0.63 2.14 2.71; Al(s) 1.03 1.05 -0.13; Al(s) -0.95 -1.47 0.00; Rh(s) -1.74 1.06 -0.14; Rh(s) 1.72 -1.47 -0.02; Rh(s) -0.08 3.43 -0.04"}}, "run_times": ["a search for a fragment's poses with the learned potential PET-MAD (75 atoms): 526 s on 16 vCPUs (Intel Xeon).", "a search for a step's saddles with the learned potential PET-MAD (75 atoms): 1,031 s on 16 vCPUs (AMD EPYC).", "rev-vdW-DF2 search for a saddle and its ends in our DFT code, with the learned potential PET-MAD choosing the steps, 2 runs (75 atoms): 266 to 353 s each on 16 vCPUs (AMD EPYC).", "rev-vdW-DF2 relaxation of a slab in our DFT code (64 atoms): 21 s on 16 vCPUs (AMD EPYC).", "rev-vdW-DF2 single point on a slab in our DFT code, with a search for lower electronic states, 3 runs (64 to 75 atoms): 12 to 244 s each on 16 vCPUs (AMD EPYC).", "r²SCAN+rVV10 single point on a slab in our DFT code, with a search for lower electronic states, 2 runs (64 to 75 atoms): 72 to 87 s each on 16 vCPUs (AMD EPYC).", "optB88-vdW single point on a slab in our DFT code, with a search for lower electronic states, 2 runs (64 to 75 atoms): 21 to 54 s each on 16 vCPUs (AMD EPYC).", "RPBE single point on a slab in our DFT code, with a search for lower electronic states, 2 runs (64 to 75 atoms): 18 to 29 s each on 16 vCPUs (AMD EPYC).", "searches for saddles and their ends with a learned potential, and not DFT (75 atoms): 39 s on one shared H100.", "rev-vdW-DF2 force constants of an adsorbate by finite differences in our DFT code, 2 runs (75 atoms): 358 to 733 s each on 16 vCPUs (AMD EPYC, Intel Xeon)."]}